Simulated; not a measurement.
{"formula": "PbGa2Se2S2", "space_group": "Cccm", "property": "refractive index and optical absorption", "method": {"name": "r²SCAN+rVV10 by independent particles, moved to HSE06's gap, without excitons, local fields, phonons or spin–orbit coupling", "program": "dft", "known_error": "In our tests on 54 crystals with direct gaps over 1.2 eV, it missed the refractive index measured below the gap by 3% on average, while Abbe numbers were about a quarter too high, and absorption near the edge was often only half the measured."}, "notes": ["If p, d or f levels of Pb form a band edge, spin–orbit coupling mixes them, which can brighten a weak or forbidden transition, though not one that parity forbids, and can shrink the spread between polarisations.", "The onsets share the error of HSE06's gap. In our tests on 56 compounds of Tl, Pb or Bi, HSE06 without spin–orbit coupling missed the measured gap by 0.5 eV on average, and was usually too wide.", "Coordinates of k are in the reciprocal axes of the conventional cell.", "The remaining notes are on the crystal's structure and ground state.", "The gap in r²SCAN+rVV10 is typically 20 to 30% too narrow, by our tests.", "With spin–orbit coupling a gap in r²SCAN+rVV10 is usually too narrow, so it needn't be nearer the real one than the gap without."], "caution": "Some of these results are doubtful; see the notes after them.", "structure": {"cell": {"a": 6.144, "b": 10.493, "c": 10.685}, "sites": [["Pb", "4a", 0, 0, 0.25], ["Ga", "8l", 0.0061, 0.2644, 0], ["Se", "8k", 0.25, 0.25, 0.3287], ["S", "8l", 0.2286, 0.0853, 0]], "relaxed_in": "r²SCAN+rVV10", "starting_structure": "a calculated one, made by putting other elements into a structure from the Materials Project or the Crystallography Open Database and relaxing it with the learned potential PET-OMat"}, "values": {"refractive_index_at_long_wavelengths": 2.72, "electronic_permittivity": 7.41, "refractive_index_at_589_nm": 2.96, "refractive_index_at_589_nm_by_polarisation": {"along a": 2.95, "along b": 2.99, "along c": 2.93}, "birefringence_at_long_wavelengths": 0.035, "birefringence_at_589_nm": 0.055, "abbe_number": 9.1, "onset_of_direct_absorption_at_1_per_μm_eV": 3.14, "onset_above_band_gap_eV": 0.26, "onset_of_direct_absorption_at_10_per_μm_eV": 3.38, "direct_absorption_at_589_nm_per_μm": 0, "efficiency_of_an_ideal_solar_cell_0.5_μm_thick_by_direct_absorption_percent": 2.9}, "ground_state": {"method": "r²SCAN+rVV10", "program": "dft", "energy_above_hull_meV_per_atom": 16, "magnetic_order": "none"}, "notes_on_the_results": {"notes": ["Every transition is moved up by 0.48 eV, which makes the least direct gap 3.10 eV, as in HSE06. The band gap in HSE06 is 2.88 eV, and without phonons nothing is absorbed between the two.", "The transition across r²SCAN+rVV10's least direct gap, at a point near k = (0.28, 0.29, 0), is weak: its Kane energy 2|p|²/m is 0.60 eV, as a mean over polarisations (0.00 along a, 0.00 along b and 1.8 along c). The first transition at that point whose mean Kane energy is 1 eV or more lies 0.17 eV higher.", "Some polarisation reaches 1 per μm at 3.11 eV, and at 3.36 eV all of them do, a spread of 0.25 eV. By axis, it is first reached at 3.36 eV along a, 3.30 eV along b and 3.11 eV along c.", "Up to 10 eV, the mean ε₂, smoothed by 0.1 eV, has a peak of 14 at 4.6 eV.", "Sunlight (AM1.5G) offers 2.5 mA/cm² above the band gap of 2.88 eV, of which a film 500 nm thick on a mirror, with no reflection at its front, absorbs 1.2 by direct transitions. With only the radiative loss of a perfect absorber with that gap, a film's efficiency would be 2.9%.", "Spin–orbit coupling, which is left out, narrows the least direct gap by 0.65 eV, and may move the onsets by as much. The Abbe number would be lower, with the edge so near to blue light. A solar cell's efficiency could be far from this one."]}, "run_times": {"this_property": ["HSE06 single point with band energies (14 atoms, 32 k-points, bands at 7 k-points): 26 s on 16 vCPUs (Intel Xeon).", "r²SCAN+rVV10 single point with independent-particle optics (14 atoms, 48 k-points, 24-point k-mesh for the optics, 148 bands, k·p interpolation between the k-points): 2.6 min on 4 vCPUs (Intel Xeon).", "r²SCAN+rVV10 single point with independent-particle optics (14 atoms, 48 k-points, 1 k-point for the optics, 29 empty bands): 55 s on 4 vCPUs (Intel Xeon).", "Together these used 21 vCPU-minutes."]}}